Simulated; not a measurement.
{"formula": "Dy3Ru2Ge3", "space_group": "Cmcm", "property": "orbital make-up of the electronic states", "method": {"name": "r²SCAN, with Löwdin's projections of the states", "program": "our DFT code", "known_error": "In our tests on 61 crystals, our DFT code and VASP agreed within 0.05 eV on a centre and 1 point on a share nine times in ten, but another choice of orbitals often changes a share by 10 to 60% of itself, and typically moves a centre by 0.1 eV, or by 0.3 for an early metal's d and 0.7 for a metal's p."}, "notes": ["Our DFT code projects the states on free atoms' orbitals, made orthogonal by Löwdin's method, and our own script averages over energy, so counts and shares are approximate.", "A shell's centre is the mean energy of the middle 80% of its filled states, over all its element's atoms, and its marks are the means around their 10% and 90% points. Its count includes its share of the bonds, so a formally empty shell has one too.", "Energies are from the Fermi level, and states are counted down to −12 eV, or −17 for Dy 5d, Ge 4s and Ge 4p. A shell may have gaps between its marks, so its centre is a mean and needn't be a level. Weight in a distant band can pull a mark far out, and the centre too.", "Densities of states are of both spins, and are converged to about 5%, except beside narrow peaks and in dips. Those at the Fermi level are averaged over about 0.1 eV, so beside a steep edge they take in its tail.", "The rest of the states lies in shells that aren't named, such as most elements' outer s, or in no orbital, as between the atoms. Most metals' empty p shells aren't projected on, so their neighbours' counts and shares take in part of that weight.", "The d shell of Dy is wide enough to take in part of the neighbours' states, so its weight in the filled states and at the Fermi level can be too high.", "The remaining notes are on the crystal's structure and ground state.", "Dy is calculated as trivalent, with its 4f electrons held in the core, so their moment and levels are left out. Its PAW file is pslibrary's, regenerated with an added f projector that was set by agreement with VASP."], "values": {"filled_shells": {"Dy 5d": {"electrons_per_atom": 2.1, "centre_eV": -2.27, "lower_mark_eV": -7.1, "upper_mark_eV": -0.4}, "Ru 4d": {"electrons_per_atom": 7.4, "centre_eV": -2.18, "lower_mark_eV": -4.2, "upper_mark_eV": -0.7}, "Ge 4s": {"electrons_per_atom": 1.3, "centre_eV": -8.92, "lower_mark_eV": -10.2, "upper_mark_eV": -5.7}, "Ge 4p": {"electrons_per_atom": 2.9, "centre_eV": -2.93, "lower_mark_eV": -4.8, "upper_mark_eV": -0.8}}, "states_at_the_fermi_level_per_eV_per_atom": 0.39, "mean_states_per_eV_per_atom_in_ranges_from_the_fermi_level": {"−1.5 to 0 eV": 0.85, "−0.3 to 0 eV": 0.5, "0 to 0.3 eV": 0.31, "0 to 1.5 eV": 0.56}, "shares_at_the_fermi_level_percent": {"Dy 5d": 39, "Ru 4d": 34, "Ge 4p": 18, "Ge 4s": 2, "the rest": 7}, "states_at_the_fermi_level_per_eV_per_atom_of_its_element": {"Dy 5d": 0.41, "Ru 4d": 0.52, "Ge 4s": 0.02, "Ge 4p": 0.19}}, "structure": {"cell": {"a": 4.238, "b": 10.812, "c": 13.902}, "sites": [["Dy", "4c", 0, 0.1463, 0.25], ["Dy", "8f", 0, 0.4208, 0.1126], ["Ru", "8f", 0, 0.2864, 0.5819], ["Ge", "4c", 0, 0.8349, 0.25], ["Ge", "8f", 0, 0.1171, 0.0405]], "relaxed_in": "r²SCAN", "starting_structure": "a calculated one from the Materials Project"}, "ground_state": {"method": "r²SCAN", "program": "our DFT code", "energy_above_hull_meV_per_atom": 15, "magnetic_order_without_4f_moments": "none"}, "notes_on_the_results": {"notes": ["Within 1.5 eV of the Fermi level the density of states, per eV and atom and averaged over about 0.1 eV, is highest (1.22) at −1.25 eV. Within 1.5 eV of the Fermi level it is lowest (0.29) at +0.20 eV."]}, "run_times": {"this_property": ["Our DFT code, r²SCAN single point with density of states (16 atoms, 243 k-points, 1,445-point k-mesh for the density of states): 78 s on 16 vCPUs (AMD EPYC)."]}}